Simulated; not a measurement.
{"formula": "La2Ti2O5S2", "space_group": "I4/mmm", "property": "Seebeck coefficient against doping and temperature", "of": {"carriers": "holes"}, "method": {"name": "Boltzmann equation at a constant relaxation time, on r²SCAN's bands with spin–orbit coupling", "program": "The DFT code and BoltzTraP2 26.3.1", "known_error": "In our only tests with gaps over 1 eV in r²SCAN, on three oxides and TiCoSb, whose gaps reach 2.2 eV, it fell short of all 14 measured coefficients, typically by a third. Our checks add no k-points between the lines that a note describes, so a value can occasionally be off by several times what they show, above all where many bands cross near an edge, as in a supercell."}, "notes": ["Each mass is that of one parabolic band with as many holes and the same conductivity or Seebeck coefficient. Those are of the holes alone, and count the undoped crystal's own among them.", "While one sign of carrier conducts, the coefficient depends on how the relaxation time changes with energy, and not on its length. The second set of values has scattering in proportion to the density of states, which in doped crystals missed measurements by more, nearly always falling short, and sometimes had the wrong sign.", "Doping only moves the Fermi level in the static crystal's bands, which is crude at 10²¹ per cm³. Phonon drag and polarons are left out, and whether the crystal can be so doped or so heated isn't calculated.", "The remaining notes are on the crystal's structure and ground state.", "The gap in r²SCAN is typically 20 to 30% too narrow, by our tests."], "caution": "Some of these results are doubtful; see the notes after them.", "structure": {"cell": {"a": 3.895, "c": 23.469}, "sites": [["La", "4e", 0, 0, 0.3356], ["Ti", "4e", 0, 0, 0.0763], ["O", "2a", 0, 0, 0], ["O", "8g", 0, 0.5, 0.0942], ["S", "4e", 0, 0, 0.2019]], "relaxed_in": "r²SCAN", "starting_structure": "a calculated one from the Alexandria database"}, "values": {"net_doping_per_cm3": [1e+18, 1e+19, 1e+20, 1e+21], "seebeck_coefficient_microvolt_per_K": {"300 K": [498, 300, 123, 52], "600 K": [606, 409, 224, 114], "900 K": [652, 495, 305, 160]}, "seebeck_coefficient_with_scattering_by_density_of_states_microvolt_per_K": {"300 K": [466, 267, 74, -2], "600 K": [536, 338, 144, 32], "900 K": [563, 399, 206, 72]}, "seebeck_coefficient_by_axis_microvolt_per_K": {"a": {"300 K": [497, 300, 122, 49], "600 K": [604, 407, 222, 114], "900 K": [650, 493, 304, 161]}, "c": {"300 K": [976, 771, 504, 101], "600 K": [818, 618, 401, 125], "900 K": [777, 580, 375, 141]}}, "conductivity_over_relaxation_time_1e18_per_ohm_m_s": {"300 K": [0.036, 0.35, 3.1, 16], "600 K": [0.026, 0.26, 2.4, 16], "900 K": [0.022, 0.21, 2.0, 16]}, "conductivity_over_relaxation_time_by_axis_1e18_per_ohm_m_s": {"a": {"300 K": [0.053, 0.53, 4.6, 22], "600 K": [0.039, 0.39, 3.5, 23], "900 K": [0.032, 0.3, 2.9, 23]}, "c": {"300 K": [6.8e-05, 0.00075, 0.018, 2.5], "600 K": [0.00079, 0.0081, 0.099, 2.0], "900 K": [0.0013, 0.012, 0.13, 1.6]}}, "undoped_seebeck_coefficient_microvolt_per_K": {"600 K": -62, "900 K": -96}, "undoped_seebeck_coefficient_with_scattering_by_density_of_states_microvolt_per_K": {"600 K": 152, "900 K": -79}, "undoped_seebeck_coefficient_by_axis_microvolt_per_K": {"a": {"600 K": -69, "900 K": -105}, "c": {"600 K": 1372, "900 K": 945}}, "undoped_conductivity_over_relaxation_time_1e18_per_ohm_m_s": {"600 K": 8.6e-05, "900 K": 0.0065}, "undoped_conductivity_over_relaxation_time_by_axis_1e18_per_ohm_m_s": {"a": {"600 K": 0.00013, "900 K": 0.0097}, "c": {"600 K": 1.2e-06, "900 K": 0.00017}}, "undoped_carriers_of_each_sign_per_cm3": {"600 K": 1600000000000000.0, "900 K": 1.4e+17}, "fermi_level_below_the_valence_band_top_eV": {"300 K": [-0.1, -0.04, 0.05, 0.21], "600 K": [-0.25, -0.13, 0.0, 0.19], "900 K": [-0.43, -0.26, -0.07, 0.16]}, "conductivity_mass_in_electron_masses": {"300 K": [0.79, 0.8, 0.92, 1.8], "600 K": [1.1, 1.1, 1.2, 1.8], "900 K": [1.4, 1.4, 1.4, 1.8]}, "seebeck_mass_in_electron_masses": {"300 K": [1.0, 1.0, 1.0, 1.8], "600 K": [1.2, 1.2, 1.3, 2.1], "900 K": [1.6, 1.6, 1.6, 2.2]}, "highest_power_factor_over_relaxation_time_1e10_W_per_m_K2_s": {"300 K": 4.8, "600 K": 21, "900 K": 41}, "doping_at_that_power_factor_per_cm3": {"300 K": 6e+19, "600 K": 1e+21, "900 K": 1e+21}, "seebeck_coefficient_at_that_power_factor_microvolt_per_K": {"300 K": 158, "600 K": 114, "900 K": 160}, "gap_of_these_bands_eV": 1.19}, "ground_state": {"method": "r²SCAN", "program": "dft", "energy_above_hull_meV_per_atom": 6, "magnetic_order": "none"}, "notes_on_the_results": {"notes": ["The undoped crystal's own electrons and holes change the coefficient by 10 μV/K or more up to 10¹⁸ per cm³ at 900 K, and the second set's often at heavier doping and lower temperature too. Those values hang on the gap, and on giving electrons and holes the same relaxation time. r²SCAN usually makes a gap too narrow. HSE06 gives these bands a gap of 1.98 eV.", "The bands have a gap of 1.19 eV, against a gap of 1.26 eV without spin–orbit coupling. r²SCAN puts empty f bands too low and filled ones too high, so these results would be unreliable if the narrow f bands of La lay near a band edge, which this calculation doesn't tell.", "Within 0.3 eV of their top, the valence bands have maxima at the zone-boundary point k = (0, 0, 1) (one valley), at Γ (one valley, 0.11 eV lower) and at Γ (one valley, 0.28 eV lower). Here k is in the reciprocal axes of the conventional cell. Valleys with a barrier of under 15 meV between them count as one. Where two bands cross, the interpolation can make the crossing look like a valley.", "The sums count the calculated bands' states within 1.2 eV of the band edges, with BoltzTraP2's limit on the Fermi function's argument (fd._FD_XMAX) set to 60. For the second set, our script finds the mean squared velocity at each energy in bins of 0.005 meV, on up to eight randomly shifted k-meshes.", "BoltzTraP2 interpolated the bands from 359 k-points that symmetry leaves distinct, and misses further points near the edges by about 1 meV. The crystal's lattice planes lie up to 11.7 Å apart, so each k-point near a band edge was put on a line of 16 across the zone, at right angles to those planes. As a check, the sums were repeated with lines of half as many, and with a Fourier series that is smoother from one line to the next, each time with other random shifts. That changes the given tables of Seebeck coefficients and conductivities by 5% or less, with a coefficient's size taken as at least 86 μV/K and at most 500.", "The undoped values hang on the gap, and the coefficient above all on the assumption that electrons and holes have the same relaxation time. At 600 K the two sets disagree even in its sign, so the bands alone don't settle it. At 600 K they hold only for a perfect crystal, since a real one's defects can outnumber so few carriers. At 300 K so few carriers cross the gap that they aren't given.", "The values without an axis are for grains of all orientations side by side. It can conduct under 5% as well along c as it does at best, so the coefficient there is of little use, and a few carriers of the other sign can set it.", "The highest power factor is sought among the dopings of 10¹⁷ to 10²¹ per cm³ that give the coefficient the carriers' own sign, and leave the Fermi level within 0.5 eV of the gap. At 600 and 900 K it is still rising at one of those limits."]}, "run_times": {"this_property": ["r²SCAN+SOC single point with band energies, 3 runs (11 atoms, 49 k-points): from 11 s (bands at 30 k-points) to 11 s (bands at 36 k-points) on 16 vCPUs (AMD EPYC), summing to 33 s.", "r²SCAN+SOC single point with band energies, 2 runs (11 atoms, 49 k-points): 74 s (bands at 135 k-points) and 3.0 min (bands at 134 k-points) on 4 vCPUs (Intel Xeon).", "BoltzTraP2, band interpolation and Boltzmann transport, 3 runs (11 atoms, 9 bands): from 15 s (197 irreducible k-points) to 17 s (359 irreducible k-points) on 4 vCPUs (AMD EPYC), summing to 49 s.", "BoltzTraP2, band interpolation and search for valleys (11 atoms, 9 bands, 96 irreducible k-points): 4 s on 4 vCPUs (AMD EPYC).", "Together these used 29 vCPU-minutes."]}}